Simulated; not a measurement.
{"material": "amorphous Ta₀.₆Zn₀.₄O₁.₆₃N₀.₁₈ on Ge", "family": "amorphous insulators on silicon, germanium and other cubic channels", "design": {"channel": "Ge", "host": "Ta", "guest": "Zn", "share": 0.4, "nitrogen": 0.1}, "what": "one periodic stack of amorphous Ta₀.₆Zn₀.₄O₁.₆₃N₀.₁₈ and Ge(001), with two interfaces", "formula": "Ta28Zn19Ge88N10O90", "method": "A stack is periodic, with two abrupt interfaces on Ge(001), and has no native oxide, interlayer, hydrogen or fixed charge. The insulator has just enough extra anions to take the electrons of the faces' cut bonds. The insulator was melted and quenched between the faces by the learned potential PET-MAD, with every mass set to 25 u, under restraints that keep the channel whole, its back bonds free of anions, the anions apart and the film unpolarised. Then r²SCAN relaxed it for up to about eight steps at one k-point, with the channel's inner planes held, and lined up the two sides by the potentials at their atoms. The insulator's edges are medians over 6 cells of the glass alone, which PET-MAD quenched and r²SCAN relaxed. They are from PBE0 with 1/ε∞ of exact exchange, in one snapshot of PET-MAD's zero-point and 300 K vibrations. The channel's edges are HSE06's at r²SCAN's lattice, with the valence edge raised as spin–orbit coupling raises r²SCAN's. The code is our DFT code, but for the channel's lattice and spin–orbit shift and the glass's ε∞, which are VASP's.", "check_against_measurements": {"summary": "This method failed its check, against internal photoemission from one group on 12 channels and photoemission from seven groups on silicon. Between channels, a change in the insulator's conduction edge over the channel's valence edge was 0.68 eV off (root mean square), where 0.5 was allowed and predicting no change gives 0.70. A change of insulator was 0.69 eV off for electrons, against 0.64, and 0.87 for holes, against 0.92. Without silica, both were about twice as far off as predicting no change. Against internal photoemission, the conduction edges of insulators other than silica lay 0.5 eV too low on silicon, on average, and 0.5 eV too high on germanium. Barriers for holes were 0.7 eV too high on average, and Al₂O₃'s and HfO₂'s on silicon 0.9 to 2.3 eV too high. Nine of the alloy channels weren't compared, SiGe among them. The channel's gap, which the barrier for electrons subtracts, is unchecked, as are the density, the permittivity and the bonds.", "properties": {}}, "caveats": ["The potential feels no long-range field, and it sets where the ions near the interface end up, and so the interface's dipole. Melting eight pairs again in r²SCAN moved their mean barriers by up to 0.7 eV, and the standard errors leave that out.", "A stack has a gap if r²SCAN gives it over 0.3 eV at its one k-point. The others are averaged in, and the mean is unsound if they are the majority.", "By our own rule, a cell is partly crystallised if its cations' strongest Bragg peak is over half a perfect crystal's. Glassy ones have 0.15 to 0.4 of it, and some lie between.", "The hybrid's gaps of these glasses can miss those of real films by about 2 eV either way. Silica's is 9.9 eV against a measured 8.9 (Afanas'ev and Stesmans, 2000)."], "this_stack": {"electron_barrier_ev": 1.705, "hole_barrier_ev": 2.703, "r2scan_gap_at_one_k_point_ev": 0.83}, "mean_of_all_stacks": {"electron_barrier_ev": 1.821, "hole_barrier_ev": 2.585, "percent_with_a_gap": 90.0}, "partly_crystallised": false, "strongest_bragg_peak_of_the_cations": 0.174, "mean_atom_of_the_channel_faces": {"bonds_to_insulator_anions": 2.125, "bonds_to_insulator_cations": 0.0, "bonds_along_the_face": 0.0, "share_with_under_four_bonds": 0.0}, "largest_force_left_ev_angstrom": 0.257, "quench_ps": 14.7, "structure_from_learned_potential": {"lattice_angstrom": [[11.361, 0.0, 0.0], [0.0, 11.361, 0.0], [0.0, 0.0, 32.969]], "sites_fractional": [["Ge", 0.9825, 0.9979, 0.4254], ["Ge", 0.295, 0.2798, 0.4261], ["Ge", 0.9899, 0.4674, 0.4309], ["Ge", 0.2605, 0.7632, 0.4308], ["Ge", 0.4615, 0.9824, 0.4355], ["Ge", 0.7662, 0.2696, 0.4288], ["Ge", 0.5244, 0.4916, 0.445], ["Ge", 0.7718, 0.7863, 0.4315], ["Ge", 0.1376, 0.3789, 0.3862], ["Ge", 0.3743, 0.119, 0.3856], ["Ge", 0.1266, 0.8785, 0.3873], ["Ge", 0.3881, 0.6173, 0.3951], ["Ge", 0.6272, 0.384, 0.388], ["Ge", 0.869, 0.1307, 0.3841], ["Ge", 0.6195, 0.8861, 0.3916], ["Ge", 0.8776, 0.6265, 0.3923], ["Ge", 0.0056, 0.2517, 0.3446], ["Ge", 0.2477, 0.0004, 0.3433], ["Ge", 0.001, 0.748, 0.3464], ["Ge", 0.2584, 0.5087, 0.3456], ["Ge", 0.5043, 0.2507, 0.3457], ["Ge", 0.7449, 0.0012, 0.3445], ["Ge", 0.5018, 0.7497, 0.3483], ["Ge", 0.7532, 0.5064, 0.3458], ["Ge", 0.125, 0.125, 0.3015], ["Ge", 0.375, 0.375, 0.3015], ["Ge", 0.125, 0.625, 0.3015], ["Ge", 0.375, 0.875, 0.3015], ["Ge", 0.625, 0.125, 0.3015], ["Ge", 0.875, 0.375, 0.3015], ["Ge", 0.625, 0.625, 0.3015], ["Ge", 0.875, 0.875, 0.3015], ["Ge", 0.0, 0.0, 0.2584], ["Ge", 0.25, 0.25, 0.2584], ["Ge", 0.0, 0.5, 0.2584], ["Ge", 0.25, 0.75, 0.2584], ["Ge", 0.5, 0.0, 0.2584], ["Ge", 0.75, 0.25, 0.2584], ["Ge", 0.5, 0.5, 0.2584], ["Ge", 0.75, 0.75, 0.2584], ["Ge", 0.125, 0.375, 0.2154], ["Ge", 0.375, 0.125, 0.2154], ["Ge", 0.125, 0.875, 0.2154], ["Ge", 0.375, 0.625, 0.2154], ["Ge", 0.625, 0.375, 0.2154], ["Ge", 0.875, 0.125, 0.2154], ["Ge", 0.625, 0.875, 0.2154], ["Ge", 0.875, 0.625, 0.2154], ["Ge", 0.0, 0.25, 0.1723], ["Ge", 0.25, 0.0, 0.1723], ["Ge", 0.0, 0.75, 0.1723], ["Ge", 0.25, 0.5, 0.1723], ["Ge", 0.5, 0.25, 0.1723], ["Ge", 0.75, 0.0, 0.1723], ["Ge", 0.5, 0.75, 0.1723], ["Ge", 0.75, 0.5, 0.1723], ["Ge", 0.125, 0.125, 0.1292], ["Ge", 0.375, 0.375, 0.1292], ["Ge", 0.125, 0.625, 0.1292], ["Ge", 0.375, 0.875, 0.1292], ["Ge", 0.625, 0.125, 0.1292], ["Ge", 0.875, 0.375, 0.1292], ["Ge", 0.625, 0.625, 0.1292], ["Ge", 0.875, 0.875, 0.1292], ["Ge", 0.9949, 0.0065, 0.0866], ["Ge", 0.2419, 0.2609, 0.0869], ["Ge", 0.9984, 0.5027, 0.0859], ["Ge", 0.2512, 0.7517, 0.0848], ["Ge", 0.4951, 0.0045, 0.0842], ["Ge", 0.7449, 0.2578, 0.084], ["Ge", 0.4935, 0.5101, 0.086], ["Ge", 0.74, 0.7594, 0.087], ["Ge", 0.1184, 0.3818, 0.0404], ["Ge", 0.3723, 0.1434, 0.0456], ["Ge", 0.1308, 0.8915, 0.0455], ["Ge", 0.3879, 0.6446, 0.0391], ["Ge", 0.6215, 0.3933, 0.0425], ["Ge", 0.8746, 0.1351, 0.042], ["Ge", 0.6139, 0.8754, 0.0397], ["Ge", 0.8738, 0.6386, 0.0485], ["Ge", 0.0176, 0.2339, 0.9963], ["Ge", 0.2275, 0.0454, 0.0039], ["Ge", 0.9837, 0.7806, 0.008], ["Ge", 0.2696, 0.4925, 0.0018], ["Ge", 0.4769, 0.2867, 0.0016], ["Ge", 0.7621, 0.9899, 0.0018], ["Ge", 0.5418, 0.7482, 0.9787], ["Ge", 0.7378, 0.5423, 0.0035], ["O", 0.403, 0.2302, 0.6264], ["Zn", 0.0327, 0.8676, 0.5897], ["Ta", 0.4179, 0.3494, 0.8348], ["O", 0.214, 0.5511, 0.9537], ["Ta", 0.7568, 0.405, 0.5914], ["O", 0.8891, 0.3244, 0.6073], ["O", 0.2645, 0.8074, 0.9262], ["O", 0.6858, 0.9208, 0.7744], ["Zn", 0.3882, 0.8539, 0.7289], ["O", 0.0257, 0.2402, 0.5345], ["O", 0.1356, 0.766, 0.7986], ["O", 0.1689, 0.1244, 0.7827], ["O", 0.582, 0.702, 0.6717], ["O", 0.874, 0.8843, 0.9849], ["Ta", 0.099, 0.6336, 0.7682], ["O", 0.3757, 0.7039, 0.5277], ["O", 0.5536, 0.2423, 0.958], ["O", 0.6318, 0.6621, 0.5423], ["Zn", 0.9357, 0.3722, 0.5135], ["O", 0.4535, 0.6515, 0.6043], ["O", 0.4697, 0.0724, 0.4785], ["O", 0.1383, 0.3586, 0.6133], ["Zn", 0.8743, 0.8498, 0.5101], ["O", 0.0524, 0.5564, 0.8292], ["O", 0.4457, 0.0463, 0.76], ["O", 0.3573, 0.4491, 0.5746], ["O", 0.9353, 0.1936, 0.7613], ["O", 0.1059, 0.7021, 0.7186], ["Ta", 0.6437, 0.9619, 0.9046], ["O", 0.4296, 0.5632, 0.7204], ["Ta", 0.94, 0.3606, 0.7518], ["O", 0.7337, 0.9962, 0.6977], ["O", 0.5937, 0.8569, 0.85], ["O", 0.6665, 0.653, 0.9743], ["N", 0.9038, 0.9164, 0.5607], ["O", 0.3701, 0.3858, 0.9819], ["O", 0.8076, 0.516, 0.878], ["Ta", 0.4887, 0.3217, 0.5846], ["Zn", 0.4789, 0.9226, 0.5984], ["Zn", 0.918, 0.63, 0.8564], ["O", 0.1163, 0.8509, 0.6418], ["O", 0.9076, 0.6713, 0.5068], ["Ta", 0.276, 0.8451, 0.5207], ["O", 0.6842, 0.5471, 0.4594], ["Zn", 0.99, 0.4082, 0.6439], ["O", 0.2613, 0.0101, 0.7127], ["O", 0.5688, 0.1802, 0.6998], ["Zn", 0.315, 0.4327, 0.7369], ["O", 0.3486, 0.9757, 0.6295], ["O", 0.0323, 0.5758, 0.6347], ["O", 0.1406, 0.5718, 0.5564], ["N", 0.3341, 0.275, 0.7173], ["O", 0.4272, 0.2875, 0.8884], ["Ta", 0.435, 0.6331, 0.6616], ["N", 0.7752, 0.3872, 0.77], ["Ta", 0.6711, 0.8502, 0.669], ["Zn", 0.535, 0.2318, 0.4797], ["O", 0.4839, 0.5116, 0.4967], ["N", 0.1307, 0.1407, 0.9759], ["O", 0.4559, 0.4726, 0.7958], ["O", 0.3687, 0.8623, 0.4546], ["O", 0.4293, 0.3397, 0.4473], ["O", 0.7785, 0.8511, 0.904], ["Ta", 0.106, 0.4082, 0.8477], ["Ta", 0.6183, 0.0396, 0.7344], ["O", 0.3592, 0.6472, 0.8672], ["O", 0.5382, 0.9076, 0.7083], ["Zn", 0.8822, 0.6457, 0.6397], ["Ta", 0.2117, 0.9814, 0.6563], ["O", 0.7668, 0.5309, 0.6254], ["O", 0.8339, 0.4825, 0.9657], ["O", 0.2409, 0.0751, 0.8986], ["O", 0.8173, 0.78, 0.662], ["Zn", 0.137, 0.689, 0.6634], ["O", 0.0181, 0.4312, 0.8953], ["O", 0.3489, 0.7606, 0.681], ["O", 0.7067, 0.0276, 0.9536], ["O", 0.357, 0.8953, 0.8591], ["N", 0.6012, 0.3368, 0.843], ["O", 0.9515, 0.2721, 0.9484], ["O", 0.9945, 0.9973, 0.9156], ["O", 0.5383, 0.8452, 0.9351], ["Zn", 0.0745, 0.6293, 0.5071], ["Zn", 0.7833, 0.5563, 0.7596], ["O", 0.4014, 0.9295, 0.5477], ["Zn", 0.1038, 0.2069, 0.5904], ["O", 0.8383, 0.7408, 0.8171], ["N", 0.4945, 0.0609, 0.9073], ["Ta", 0.5765, 0.2177, 0.9019], ["O", 0.5783, 0.4582, 0.5714], ["O", 0.8894, 0.3534, 0.4488], ["O", 0.2661, 0.5717, 0.6466], ["Zn", 0.3805, 0.0901, 0.5314], ["O", 0.126, 0.1012, 0.6352], ["O", 0.6869, 0.1011, 0.8746], ["O", 0.8893, 0.8884, 0.449], ["O", 0.2085, 0.9882, 0.4984], ["N", 0.4262, 0.7617, 0.7819], ["Ta", 0.4577, 0.2818, 0.6769], ["O", 0.3343, 0.9798, 0.9723], ["O", 0.4801, 0.2341, 0.5381], ["O", 0.0481, 0.4798, 0.4801], ["O", 0.9514, 0.5431, 0.757], ["O", 0.2694, 0.4229, 0.8521], ["Ta", 0.8632, 0.3949, 0.9198], ["O", 0.4839, 0.4354, 0.6599], ["Ta", 0.3498, 0.974, 0.9145], ["O", 0.0648, 0.3472, 0.7938], ["O", 0.0166, 0.0861, 0.4672], ["O", 0.2322, 0.1526, 0.5524], ["Ta", 0.2089, 0.4979, 0.5984], ["O", 0.9996, 0.7682, 0.8777], ["Zn", 0.0921, 0.1389, 0.9159], ["O", 0.1861, 0.7387, 0.4782], ["O", 0.4446, 0.6436, 0.9501], ["Ta", 0.1337, 0.1436, 0.5047], ["O", 0.6969, 0.2202, 0.472], ["Ta", 0.6902, 0.7826, 0.8032], ["O", 0.7292, 0.307, 0.9122], ["O", 0.2225, 0.2401, 0.4718], ["Ta", 0.3092, 0.134, 0.7528], ["N", 0.6622, 0.666, 0.7579], ["O", 0.9734, 0.3637, 0.6986], ["Ta", 0.4432, 0.7727, 0.8402], ["Ta", 0.3068, 0.6558, 0.9224], ["O", 0.8693, 0.2373, 0.8357], ["O", 0.3708, 0.2339, 0.801], ["Ta", 0.7536, 0.6016, 0.5081], ["O", 0.7237, 0.7751, 0.4819], ["Ta", 0.5044, 0.6134, 0.7684], ["O", 0.1703, 0.8205, 0.5598], ["N", 0.8025, 0.4577, 0.5365], ["Zn", 0.6568, 0.5017, 0.8537], ["Zn", 0.7672, 0.9186, 0.5874], ["Ta", 0.0191, 0.1587, 0.8119], ["O", 0.0182, 0.7408, 0.9579], ["O", 0.9851, 0.0088, 0.8252], ["Ta", 0.48, 0.5936, 0.5485], ["N", 0.632, 0.9086, 0.6176], ["O", 0.6361, 0.2793, 0.6066], ["O", 0.5811, 0.6433, 0.8316], ["O", 0.2208, 0.5273, 0.7672], ["Zn", 0.041, 0.8578, 0.8298], ["Ta", 0.7281, 0.2693, 0.8088], ["O", 0.6664, 0.1503, 0.7774], ["O", 0.0893, 0.2317, 0.8601], ["Ta", 0.9363, 0.8523, 0.9218]]}, "structure_after_r2scan": {"lattice_angstrom": [[11.361, 0.0, 0.0], [0.0, 11.361, 0.0], [0.0, 0.0, 32.969]], "sites_fractional": [["Ge", 0.978, 0.979, 0.4247], ["Ge", 0.2934, 0.2674, 0.4219], ["Ge", 0.9896, 0.4545, 0.4311], ["Ge", 0.2592, 0.7526, 0.4296], ["Ge", 0.4618, 0.9691, 0.4331], ["Ge", 0.7646, 0.2579, 0.4277], ["Ge", 0.5185, 0.4747, 0.4436], ["Ge", 0.7687, 0.7683, 0.4316], ["Ge", 0.137, 0.374, 0.3849], ["Ge", 0.3764, 0.108, 0.3837], ["Ge", 0.1263, 0.8694, 0.387], ["Ge", 0.3871, 0.609, 0.3955], ["Ge", 0.6283, 0.3749, 0.3876], ["Ge", 0.8694, 0.1191, 0.3847], ["Ge", 0.6219, 0.8745, 0.3913], ["Ge", 0.8764, 0.6145, 0.3928], ["Ge", 0.0021, 0.2465, 0.3444], ["Ge", 0.2437, 0.9952, 0.3424], ["Ge", 0.997, 0.7423, 0.346], ["Ge", 0.2568, 0.5064, 0.3447], ["Ge", 0.5025, 0.2471, 0.3447], ["Ge", 0.7424, 0.9965, 0.3438], ["Ge", 0.4981, 0.745, 0.3477], ["Ge", 0.7505, 0.5016, 0.3451], ["Ge", 0.125, 0.125, 0.3015], ["Ge", 0.375, 0.375, 0.3015], ["Ge", 0.125, 0.625, 0.3015], ["Ge", 0.375, 0.875, 0.3015], ["Ge", 0.625, 0.125, 0.3015], ["Ge", 0.875, 0.375, 0.3015], ["Ge", 0.625, 0.625, 0.3015], ["Ge", 0.875, 0.875, 0.3015], ["Ge", 0.0, 0.0, 0.2584], ["Ge", 0.25, 0.25, 0.2584], ["Ge", 0.0, 0.5, 0.2584], ["Ge", 0.25, 0.75, 0.2584], ["Ge", 0.5, 0.0, 0.2584], ["Ge", 0.75, 0.25, 0.2584], ["Ge", 0.5, 0.5, 0.2584], ["Ge", 0.75, 0.75, 0.2584], ["Ge", 0.125, 0.375, 0.2154], ["Ge", 0.375, 0.125, 0.2154], ["Ge", 0.125, 0.875, 0.2154], ["Ge", 0.375, 0.625, 0.2154], ["Ge", 0.625, 0.375, 0.2154], ["Ge", 0.875, 0.125, 0.2154], ["Ge", 0.625, 0.875, 0.2154], ["Ge", 0.875, 0.625, 0.2154], ["Ge", 0.0, 0.25, 0.1723], ["Ge", 0.25, 0.0, 0.1723], ["Ge", 0.0, 0.75, 0.1723], ["Ge", 0.25, 0.5, 0.1723], ["Ge", 0.5, 0.25, 0.1723], ["Ge", 0.75, 0.0, 0.1723], ["Ge", 0.5, 0.75, 0.1723], ["Ge", 0.75, 0.5, 0.1723], ["Ge", 0.125, 0.125, 0.1292], ["Ge", 0.375, 0.375, 0.1292], ["Ge", 0.125, 0.625, 0.1292], ["Ge", 0.375, 0.875, 0.1292], ["Ge", 0.625, 0.125, 0.1292], ["Ge", 0.875, 0.375, 0.1292], ["Ge", 0.625, 0.625, 0.1292], ["Ge", 0.875, 0.875, 0.1292], ["Ge", 0.9974, 0.0019, 0.0866], ["Ge", 0.246, 0.2559, 0.0872], ["Ge", 0.0017, 0.4984, 0.0865], ["Ge", 0.2535, 0.7492, 0.0848], ["Ge", 0.4995, 0.0004, 0.0844], ["Ge", 0.7497, 0.2523, 0.0842], ["Ge", 0.4966, 0.5071, 0.0858], ["Ge", 0.7428, 0.756, 0.0864], ["Ge", 0.1205, 0.3736, 0.041], ["Ge", 0.3743, 0.1356, 0.0455], ["Ge", 0.1325, 0.8862, 0.0445], ["Ge", 0.3879, 0.6393, 0.0384], ["Ge", 0.6253, 0.3863, 0.0428], ["Ge", 0.8779, 0.1269, 0.0408], ["Ge", 0.6187, 0.8731, 0.0378], ["Ge", 0.8762, 0.6308, 0.048], ["Ge", 0.027, 0.2208, 0.9977], ["Ge", 0.2339, 0.0358, 0.0029], ["Ge", 0.9854, 0.7726, 0.0083], ["Ge", 0.2725, 0.4819, 0.0039], ["Ge", 0.48, 0.2795, 0.0031], ["Ge", 0.7705, 0.9801, 0.9994], ["Ge", 0.5389, 0.7361, 0.9812], ["Ge", 0.7404, 0.5331, 0.0036], ["O", 0.3906, 0.2104, 0.6271], ["Zn", 0.0336, 0.8511, 0.5914], ["Ta", 0.4134, 0.3073, 0.834], ["O", 0.2146, 0.5343, 0.9555], ["Ta", 0.7428, 0.3823, 0.5942], ["O", 0.8615, 0.278, 0.6056], ["O", 0.2662, 0.7898, 0.927], ["O", 0.6853, 0.8671, 0.7693], ["Zn", 0.4066, 0.8157, 0.733], ["O", 0.0253, 0.221, 0.5315], ["O", 0.1048, 0.7207, 0.7827], ["O", 0.1786, 0.0975, 0.7804], ["O", 0.5827, 0.6668, 0.672], ["O", 0.8802, 0.8732, 0.9825], ["Ta", 0.069, 0.5786, 0.7588], ["O", 0.3723, 0.6845, 0.5287], ["O", 0.5528, 0.2295, 0.959], ["O", 0.6233, 0.632, 0.542], ["Zn", 0.9287, 0.3536, 0.5129], ["O", 0.4533, 0.63, 0.6052], ["O", 0.4721, 0.0585, 0.4761], ["O", 0.1381, 0.3213, 0.6127], ["Zn", 0.8751, 0.8239, 0.5097], ["O", 0.0482, 0.5172, 0.8236], ["O", 0.4342, 0.9922, 0.7522], ["O", 0.3505, 0.4308, 0.5744], ["O", 0.9443, 0.1338, 0.7577], ["O", 0.0495, 0.6305, 0.7056], ["Ta", 0.6529, 0.9377, 0.9033], ["O", 0.4285, 0.5351, 0.7223], ["Ta", 0.9227, 0.2984, 0.75], ["O", 0.741, 0.9578, 0.6954], ["O", 0.6066, 0.8214, 0.8496], ["O", 0.6671, 0.6465, 0.9771], ["N", 0.9091, 0.8991, 0.559], ["O", 0.3734, 0.3776, 0.9832], ["O", 0.8068, 0.4841, 0.8755], ["Ta", 0.4643, 0.305, 0.583], ["Zn", 0.4823, 0.8808, 0.5959], ["Zn", 0.9226, 0.5916, 0.8554], ["O", 0.121, 0.8225, 0.6449], ["O", 0.9048, 0.6475, 0.5069], ["Ta", 0.2742, 0.8276, 0.5201], ["O", 0.6788, 0.5202, 0.4612], ["Zn", 0.9787, 0.3408, 0.641], ["O", 0.2405, 0.0198, 0.7041], ["O", 0.5769, 0.1384, 0.6975], ["Zn", 0.3136, 0.3982, 0.7303], ["O", 0.3556, 0.9392, 0.6281], ["O", 0.0266, 0.515, 0.629], ["O", 0.1449, 0.5549, 0.5559], ["N", 0.3623, 0.2461, 0.7156], ["O", 0.4229, 0.2633, 0.89], ["Ta", 0.4371, 0.5986, 0.6611], ["N", 0.7594, 0.3122, 0.7709], ["Ta", 0.6785, 0.8114, 0.6665], ["Zn", 0.5327, 0.2195, 0.4787], ["O", 0.4733, 0.492, 0.4957], ["N", 0.1359, 0.1289, 0.9737], ["O", 0.452, 0.4313, 0.7964], ["O", 0.3693, 0.8499, 0.4526], ["O", 0.4256, 0.3253, 0.4453], ["O", 0.7898, 0.8335, 0.9023], ["Ta", 0.0985, 0.3685, 0.844], ["Ta", 0.6204, 0.0006, 0.7298], ["O", 0.356, 0.6192, 0.8687], ["O", 0.545, 0.8686, 0.7036], ["Zn", 0.9021, 0.6035, 0.6503], ["Ta", 0.2128, 0.9603, 0.6504], ["O", 0.774, 0.4989, 0.6298], ["O", 0.8242, 0.4733, 0.9624], ["O", 0.254, 0.0526, 0.8969], ["O", 0.8237, 0.7407, 0.6617], ["Zn", 0.1779, 0.6853, 0.675], ["O", 0.0143, 0.3981, 0.892], ["O", 0.3445, 0.7269, 0.687], ["O", 0.7167, 0.0145, 0.9497], ["O", 0.3729, 0.865, 0.861], ["N", 0.5976, 0.2974, 0.8449], ["O", 0.9488, 0.2641, 0.9533], ["O", 0.0137, 0.9659, 0.913], ["O", 0.5471, 0.8315, 0.9354], ["Zn", 0.074, 0.6096, 0.5071], ["Zn", 0.7554, 0.4782, 0.7618], ["O", 0.4055, 0.9082, 0.5453], ["Zn", 0.1124, 0.1819, 0.5832], ["O", 0.8485, 0.7116, 0.8153], ["N", 0.5029, 0.0396, 0.9066], ["Ta", 0.5727, 0.1964, 0.9033], ["O", 0.5735, 0.4271, 0.5705], ["O", 0.8878, 0.3413, 0.448], ["O", 0.2633, 0.551, 0.6463], ["Zn", 0.3873, 0.0682, 0.5288], ["O", 0.1194, 0.0569, 0.6206], ["O", 0.6834, 0.0777, 0.8685], ["O", 0.8887, 0.8665, 0.4482], ["O", 0.2079, 0.9709, 0.4975], ["N", 0.4361, 0.7271, 0.7848], ["Ta", 0.4823, 0.2568, 0.6713], ["O", 0.3398, 0.9634, 0.9722], ["O", 0.485, 0.2126, 0.5381], ["O", 0.0477, 0.4612, 0.4803], ["O", 0.9256, 0.4817, 0.7564], ["O", 0.2623, 0.3818, 0.8463], ["Ta", 0.8618, 0.3721, 0.9205], ["O", 0.4754, 0.422, 0.6608], ["Ta", 0.3583, 0.9507, 0.9148], ["O", 0.05, 0.3039, 0.792], ["O", 0.0106, 0.0631, 0.4674], ["O", 0.2437, 0.1461, 0.5457], ["Ta", 0.1735, 0.481, 0.6032], ["O", 0.0055, 0.7303, 0.8764], ["Zn", 0.1039, 0.1128, 0.9146], ["O", 0.1868, 0.7234, 0.4775], ["O", 0.4483, 0.6317, 0.9495], ["Ta", 0.1337, 0.1271, 0.5006], ["O", 0.6951, 0.2124, 0.4715], ["Ta", 0.6951, 0.7411, 0.8025], ["O", 0.7346, 0.2764, 0.9112], ["O", 0.2106, 0.2233, 0.4648], ["Ta", 0.3151, 0.106, 0.748], ["N", 0.6635, 0.6129, 0.7607], ["O", 0.9504, 0.312, 0.6962], ["Ta", 0.4532, 0.7376, 0.8427], ["Ta", 0.3072, 0.637, 0.9238], ["O", 0.8721, 0.1799, 0.8319], ["O", 0.3846, 0.1863, 0.8001], ["Ta", 0.7492, 0.5775, 0.509], ["O", 0.7207, 0.7519, 0.4818], ["Ta", 0.5021, 0.5731, 0.7709], ["O", 0.1735, 0.8086, 0.561], ["N", 0.7979, 0.4369, 0.5396], ["Zn", 0.6559, 0.4583, 0.8534], ["Zn", 0.772, 0.889, 0.5855], ["Ta", 0.0278, 0.112, 0.8094], ["O", 0.0228, 0.7214, 0.9593], ["O", 0.0021, 0.9614, 0.8227], ["Ta", 0.4675, 0.5663, 0.5481], ["N", 0.6372, 0.8683, 0.6152], ["O", 0.6047, 0.2725, 0.6198], ["O", 0.5817, 0.6052, 0.8342], ["O", 0.2014, 0.4873, 0.755], ["Zn", 0.0178, 0.7995, 0.8215], ["Ta", 0.7176, 0.1985, 0.8148], ["O", 0.6551, 0.089, 0.7794], ["O", 0.0884, 0.1938, 0.8586], ["Ta", 0.9492, 0.8246, 0.9195]]}, "definitions": "The barrier for holes is the channel's valence edge less the insulator's, and that for electrons is the insulator's conduction edge less the channel's. By our own rule, the glass's valence edge passes over one filled level for every 20 anions, which in oxides usually puts it 0.2 to 0.7 eV under the highest, and with nitrogen can put it further. Its conduction edge passes over up to as many empty levels that are spread over fewer than ten atoms.", "run_times": ["r²SCAN and HSE06 on the channel's crystal in our DFT code (8 atoms): 44 s on 16 vCPUs (Intel Xeon).", "melt, quench and vibrations of the glass with PET-MAD, 6 runs (107 atoms): 2,557 to 2,796 s each on 4 vCPUs (AMD EPYC).", "r²SCAN relaxation of the glass in our DFT code, 6 runs (107 atoms): 301 to 805 s each on 16 vCPUs (AMD EPYC, Intel Xeon).", "levels of the glass in our DFT code, once with HSE06 and twice with dielectric-dependent PBE0, 6 runs (107 atoms): 282 to 691 s each on 16 vCPUs (AMD EPYC, Intel Xeon).", "melt and quench of the insulator on the channel with PET-MAD, 10 runs (235 atoms): 1,018 to 1,513 s each on 16 vCPUs (AMD EPYC).", "r²SCAN relaxation of the stack in our DFT code, 10 runs (235 atoms): 242 to 558 s each on 16 vCPUs (AMD EPYC, Intel Xeon)."]}